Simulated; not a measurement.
{"formula": "LiSrAlF6", "space_group": "P-31c", "property": "Bader charges", "method": {"name": "r²SCAN, with Bader's analysis of the density", "program": "our DFT code", "known_error": "In our tests on over 100 crystals, our DFT code's and VASP's mean charges of an element differed by 0.01 e in the median, and by about 0.3 e at most, in perchlorates, where our DFT code's match a calculation with all the electrons."}, "notes": ["A Bader charge is not an oxidation state: in a salt it's usually smaller, and in an alloy it also counts how the atoms share the space.", "Our own script averages the atoms' charges, and gives any maximum of the density on a bond between two like atoms of a non-metal or metalloid to those atoms.", "The remaining notes are on the crystal's structure and ground state.", "The gap of a halide in r²SCAN is typically 25 to 35% too narrow, by our tests."], "structure": {"cell": {"a": 5.06, "c": 10.295}, "sites": [["Li", "2c", "1/3", "2/3", 0.25], ["Sr", "2b", 0, 0, 0], ["Al", "2d", "2/3", "1/3", 0.25], ["F", "12i", 0.029, 0.3862, 0.6491]], "relaxed_in": "r²SCAN", "starting_structure": "a calculated one from the Materials Project"}, "values": {"mean_charges_e": {"Li": 0.92, "Sr": 1.76, "Al": 2.64, "F": -0.89}, "mean_basin_volumes_Å3": {"Li": 2.9, "Sr": 17.4, "Al": 3.0, "F": 15.1}}, "ground_state": {"method": "r²SCAN", "program": "our DFT code", "energy_above_hull_meV_per_atom": 0, "magnetic_order": "none"}, "run_times": {"this_property": ["Our DFT code, r²SCAN single point with Bader charges (18 atoms, 256 k-points): 13 s on 4 vCPUs (AMD EPYC)."]}}